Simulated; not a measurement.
{"formula": "GeSe", "space_group": "Pnma", "property": "a calculation that gave no result", "of": {"calculation": "quasi-harmonic phonons", "settings": {"functional": "r2SCAN", "axes": true}}, "method": {"name": "quasi-harmonic phonons, for the crystal as relaxed in r²SCAN+rVV10", "program": "dft"}, "notes": ["The remaining notes are on the crystal's structure and ground state.", "A real form can lie above another if it is made at high pressure or temperature. DFT can also misrank two forms, as r²SCAN puts rutile above anatase, and hcp Co above bcc."], "caution": "The crystal's structure or ground state is in some doubt; see the notes after the results.", "structure": {"cell": {"a": 10.957, "b": 3.798, "c": 4.547}, "sites": [["Ge", "4c", 0.1242, 0.25, 0.1164], ["Se", "4c", 0.3518, 0.25, 0.9896]], "relaxed_in": "r²SCAN+rVV10", "starting_structure": "a measured one from the Crystallography Open Database"}, "ground_state": {"method": "r²SCAN+rVV10", "program": "dft", "energy_above_hull_meV_per_atom": 29, "magnetic_order": "none"}, "notes_on_the_results": {"notes": ["The expansion isn't settled, since between the calculated wavevectors its interpolated modes go down to 14i cm⁻¹, which is too low for their sum to be trusted, and may be the interpolation's own error.", "The remaining notes are on the crystal's structure and ground state.", "The crystal lies 29 meV per atom above another structure of this formula, one from Alexandria in space group R-3m.", "At its size, the gap in r²SCAN+rVV10 is typically 20 to 40% too narrow, by our tests, and can be under half the real one."]}, "run_times": {"this_calculation": ["The learned potential PET-OMAD, relaxation, and quasi-harmonic phonons in supercells (8-atom unit cell): 81 s on 4 vCPUs (AMD EPYC).", "The learned potential PET-MAD, relaxation, and quasi-harmonic phonons in supercells (8-atom unit cell): 82 s on 4 vCPUs (Intel Xeon).", "The learned potential PET-OMat, relaxation, and quasi-harmonic phonons in supercells (8-atom unit cell): 75 s on 4 vCPUs (AMD EPYC).", "r²SCAN+rVV10 single point, 72 runs (8 atoms, 120 k-points): 9 to 51 s each on 4 vCPUs (AMD EPYC), summing to 28 min.", "r²SCAN+rVV10 single point, 228 runs: from 9 s (16 atoms, 60 k-points) to 3.4 min (32 atoms, 48 k-points) on 16 vCPUs, summing to 2.7 h.", "Together these used 45 vCPU-hours."]}}